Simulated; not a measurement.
{"formula": "La6RhIr2Pd", "space_group": "R3", "property": "orbital make-up of the electronic states", "method": {"name": "r²SCAN, with Löwdin's projections of the states", "program": "our DFT code", "known_error": "In our tests on 61 crystals, our DFT code and VASP agreed within 0.05 eV on a centre and 1 point on a share nine times in ten, but another choice of orbitals often changes a share by 10 to 60% of itself, and typically moves a centre by 0.1 eV, or by 0.3 for an early metal's d and 0.7 for a metal's p."}, "notes": ["Our DFT code projects the states on free atoms' orbitals, made orthogonal by Löwdin's method, and our own script averages over energy, so counts and shares are approximate.", "A shell's centre is the mean energy of the middle 80% of its filled states, over all its element's atoms, and its marks are the means around their 10% and 90% points. Its count includes its share of the bonds, so a formally empty shell has one too.", "Energies are from the Fermi level, and states are counted down to −12 eV, or −17 for La 5d. A shell may have gaps between its marks, so its centre is a mean and needn't be a level. Weight in a distant band can pull a mark far out, and the centre too.", "Densities of states are of both spins, and are converged to about 5%, except beside narrow peaks and in dips. Those at the Fermi level are averaged over about 0.1 eV, so beside a steep edge they take in its tail.", "The rest of the states lies in shells that aren't named, such as most elements' outer s, or in no orbital, as between the atoms. Most metals' empty p shells aren't projected on, so their neighbours' counts and shares take in part of that weight.", "The d shell of La is wide enough to take in part of the neighbours' states, so its weight in the filled states and at the Fermi level can be too high.", "The f shell of La is empty in the free atom, so its count is mixed in from other states, and its weight in the filled states and at the Fermi level depends much on the projection.", "These states are calculated without spin–orbit coupling, which would split Ir 5d."], "values": {"filled_shells": {"La 5d": {"electrons_per_atom": 2.0, "centre_eV": -2.23, "lower_mark_eV": -3.8, "upper_mark_eV": -0.4}, "La 4f": {"electrons_per_atom": 0.2, "centre_eV": -2.27, "lower_mark_eV": -3.5, "upper_mark_eV": -0.4}, "Rh 4d": {"electrons_per_atom": 8.3, "centre_eV": -2.69, "lower_mark_eV": -3.5, "upper_mark_eV": -2.1}, "Ir 5d": {"electrons_per_atom": 8.0, "centre_eV": -2.75, "lower_mark_eV": -3.6, "upper_mark_eV": -2.1}, "Pd 4d": {"electrons_per_atom": 9.2, "centre_eV": -3.65, "lower_mark_eV": -4.0, "upper_mark_eV": -2.8}}, "states_at_the_fermi_level_per_eV_per_atom": 0.66, "mean_states_per_eV_per_atom_in_ranges_from_the_fermi_level": {"−1.5 to 0 eV": 0.47, "−0.3 to 0 eV": 0.45, "0 to 0.3 eV": 0.73, "0 to 1.5 eV": 1.24}, "shares_at_the_fermi_level_percent": {"La 5d": 62, "La 4f": 7, "Ir 5d": 4, "Rh 4d": 2, "Pd 4d": 1, "the rest": 23}, "states_at_the_fermi_level_per_eV_per_atom_of_its_element": {"La 5d": 0.69, "La 4f": 0.074, "Rh 4d": 0.15, "Ir 5d": 0.14, "Pd 4d": 0.093}}, "structure": {"cell": {"a": 7.241, "c": 20.041}, "sites": [["La", "9b", 0.0007, 0.6552, 0], ["La", "9b", 0.0085, 0.3378, 0.5031], ["Rh", "3a", 0, 0, 0.5862], ["Ir", "3a", 0, 0, 0.2483], ["Ir", "3a", 0, 0, 0.7513], ["Pd", "3a", 0, 0, 0.0866]], "relaxed_in": "r²SCAN", "starting_structure": "a calculated one from the Alexandria database"}, "ground_state": {"method": "r²SCAN", "program": "our DFT code", "energy_above_hull_meV_per_atom": 42, "magnetic_order": "none"}, "notes_on_the_results": {"notes": ["Within 1.5 eV of the Fermi level the density of states, per eV and atom and averaged over about 0.1 eV, is highest (1.93) at +1.05 eV. It stays above half of that from +0.28 to +1.33 eV. Within 1.5 eV of the Fermi level it is lowest (0.16) at the lower end of that range."]}, "run_times": {"this_property": ["Our DFT code, r²SCAN single point with density of states (10 atoms, 6×6×6 k-mesh, 11×11×11 k-mesh for the density of states): 80 s on 16 vCPUs (AMD EPYC)."]}}